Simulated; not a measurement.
{"formula": "K5Te3", "space_group": "I4/m", "property": "band gap under pressure", "method": {"name": "r²SCAN+rVV10, from cells of slightly less and more volume with the shape and atoms relaxed, at 0 K", "program": "dft", "known_error": "In our tests of r²SCAN on nine mostly stiff crystals without moments, the gap's dE/d ln V was on average 1.0 eV from the measured one and its dE/dP 7 meV per GPa, though a soft crystal's error per GPa can be many times that."}, "notes": ["The slopes leave out spin–orbit coupling, which can change them."], "caution": "The crystal's structure or ground state is in some doubt; see the notes after the results.", "structure": {"cell": {"a": 13.618, "c": 6.384}, "sites": [["K", "4d", 0, 0.5, 0.25], ["K", "8h", 0.088, 0.2191, 0], ["K", "8h", 0.2749, 0.4094, 0], ["Te", "4e", 0, 0, 0.2797], ["Te", "8h", 0.1558, 0.6561, 0]], "relaxed_in": "r²SCAN+rVV10", "starting_structure": "a measured one from the Crystallography Open Database"}, "values": {"gap_slope_with_pressure_meV_per_GPa": -78.7, "gap_slope_with_log_volume_eV": 1.42, "least_direct_gap_slope_with_log_volume_eV": 1.01, "hydrostatic_bulk_modulus_GPa": 18.0}, "ground_state": {"method": "r²SCAN+rVV10", "program": "dft", "energy_above_hull_meV_per_atom": 0, "band_gap_eV": 0.4, "band_gap_with_spin_orbit_eV": 0.32, "magnetic_order": "none"}, "notes_on_the_results": {"notes": ["With 2% less and more volume (steps of 0.02 in ln V), and the shape and atoms relaxed, the pressure changes by +0.38 and −0.34 GPa, which is a bulk modulus of 18.0 GPa. Each 1% of volume changes a by 0.31% and c by 0.37%.", "The r²SCAN+rVV10 gap changes by −30 meV when squeezed and by +27 meV when stretched, so dE/d ln V is 1.42 eV and dE/dP is −78.7 meV per GPa.", "The least direct gap changes by −21 meV when squeezed and by +19 meV when stretched, so its dE/d ln V is 1.01 eV and its dE/dP is −56.1 meV per GPa.", "The remaining notes are on the crystal's structure and ground state.", "In r²SCAN+rVV10, a gap as narrow as this crystal's is often half the real one, or less."]}, "run_times": {"this_property": ["r²SCAN+rVV10 relaxation in a fixed cell, 5 runs (16 atoms, 81 k-points): from 10 s (1 step) to 21 s (4 steps) on 16 vCPUs (AMD EPYC), summing to 74 s.", "r²SCAN+rVV10 single point with band energies, 3 runs (16 atoms, 45 k-points, bands at 37 k-points): 12 to 15 s each on 16 vCPUs (AMD EPYC), summing to 39 s.", "Together these used 30 vCPU-minutes."]}}